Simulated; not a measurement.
{"formula": "CsSnSe3", "space_group": "P-1", "property": "point defect", "of": {"defect": "As on Se's site", "site": ["Se", "2i", 0.1851, 0.6228, 0.6148]}, "method": {"name": "HSE06 supercell at one k-point, with the atoms held where r²SCAN+rVV10 left them after a search in PBEsol, and corrected for its size", "program": "VASP 6.6.1, with our DFT code for the band gap and the permittivities, our DFT code for the step to the valence-band top, and pydefect 0.10.1 for the correction", "known_error": "Only two deep acceptors' levels were checked, which were 0.06 and 0.13 eV deeper than measured. Any check of this hybrid's levels against measurement, here or in the notes, used r²SCAN's step from the supercell's highest filled level to the valence-band top. None was repeated with the hybrid's own step, which is used here. That step is calculated in our DFT code, and is taken to be the same in VASP."}, "notes": ["Only the nearest neighbours are listed, so longer bonds may be left out.", "The remaining notes are on the crystal's structure and ground state.", "The gap in r²SCAN+rVV10 is typically 20 to 30% too narrow, by our tests."], "structure": {"cell": {"a": 7.13, "b": 7.112, "c": 8.08, "alpha": 93.55, "beta": 115.83, "gamma": 109.27}, "sites": [["Cs", "2i", 0.231, 0.1892, 0.3693], ["Sn", "2i", 0.2236, 0.5143, 0.9271], ["Se", "2i", 0.1851, 0.6228, 0.6148], ["Se", "2i", 0.228, 0.6986, 0.2115], ["Se", "2i", 0.3358, 0.2091, 0.9476]], "relaxed_in": "r²SCAN+rVV10", "starting_structure": "a calculated one from the Materials Project"}, "values": {"host_band_gap_eV": 1.89, "stable_charges": [1, 0, -1], "transition_levels": [{"charges": "+1/0", "above_valence_band_eV": null, "below_conduction_band_eV": null}, {"charges": "0/-1", "above_valence_band_eV": 1.44, "below_conduction_band_eV": 0.46}]}, "ground_state": {"method": "r²SCAN+rVV10", "program": "our DFT code", "energy_above_hull_meV_per_atom": 0, "magnetic_order": "none"}, "notes_on_the_results": {"notes": ["Charges from +1 to −1 were calculated, in a supercell of 50 atoms whose images lie 12.0 Å apart. There, at one mean-value k-point, away from Γ, VASP relaxed twelve defect structures with PBEsol, and then, with r²SCAN+rVV10, the best at each charge that the defect held. A relaxation stops, often at its first step in the second functional, once it is predicted to gain under 4 meV more in the first or 8 meV in the second, and that gain is counted. One that runs out of steps may have up to 50 meV left. The size correction (after Kumagai and Oba) uses a static permittivity of 6.0 to 12.9 by axis. Of three sites it is on the one that is lowest at a charge of −1, by 0.43 and 0.49 eV in PBEsol. Its other charges were started only there, and on another site its levels may differ.", "VASP then ran HSE06 on three of the defect's structures and on the perfect cell, with the atoms held. Those are the states that were stable in r²SCAN or might become so, and the hybrid hasn't tested any other charge. The valence-band top is the perfect cell's highest level, moved by HSE06's own step from its k-point to the true top, and the gap of 1.9 eV is HSE06's by our DFT code. These values leave out spin–orbit coupling, which hardly changes the ground state's gap. The step from the perfect cell's highest filled level to the valence-band top is 0.06 eV, by two HSE06 runs in our DFT code on r²SCAN+rVV10's structures: the perfect supercell at its one k-point, and the crystal's own cell on a k-mesh. Having only one k-point shifts that level, usually downwards through the exact exchange, and counting the step from it cancels that error.", "As the Fermi level rises through the gap, the defect's charge goes from +1 to 0, then −1. (0/−1) lies 1.44 eV above the valence-band top and 0.46 eV below the conduction-band bottom.", "At a charge of −1, it has 1 Se at 2.45 Å and 1 Sn at 2.56 Å, where Se had 1 Se at 2.40 Å and 1 Sn at 2.61 Å. At a charge of 0, with one unpaired electron and 69% of the atoms' spin on one As, it has 1 Se at 2.36 Å and 1 Sn at 2.64 Å, where Se had 1 Se at 2.40 Å and 1 Sn at 2.61 Å. At a charge of +1, it has 2 Se at 2.44 Å and 1 Sn at 2.63 Å, where Se had 1 Se at 2.40 Å and 1 Sn at 2.61 Å, and lies 0.6 Å off the site, and one Se atom has moved 1.5 Å off its site.", "With two or more holes, this defect may have a lower structure than the search found, since the atoms around it can then bond or move in more ways than were tried. So the values that this is likeliest to change aren't given, and the others are for the structures that were found."]}, "run_times": {"this_property": ["Our DFT code, r²SCAN single point, 2 runs (10 atoms): 12 s (36 k-points) and 38 s (144 k-points) on 4 vCPUs (Intel Xeon 6975P-C).", "Our DFT code, r²SCAN single point with band energies, 4 runs (10 atoms): from 12 s (36 k-points, bands at 15 k-points) to 54 s (36 k-points, bands at 146 k-points) on 4 vCPUs (Intel Xeon), summing to 2.1 min.", "Our DFT code, HSE06 single point with band energies (10 atoms, 48 k-points, bands at 1 k-point): 1.9 min on 32 vCPUs (AMD EPYC).", "Our DFT code, r²SCAN DFPT Γ-point phonons, permittivity and Born charges with their ground state (10 atoms, 48 k-points, further k-points of its own for the field's response): 4.0 min on 4 vCPUs (AMD EPYC 9R45).", "pydefect, finite-size charge corrections, 13 runs: 2 to 3 s each on 4 vCPUs (AMD EPYC), summing to 35 s.", "Our DFT code, HSE06 single point of the perfect supercell for the step to the valence-band top (50 atoms, 1 k-point): 31 s on 16 vCPUs (Intel Xeon).", "Our DFT code, HSE06 single point with band edges for the step to the valence-band top (10 atoms, 80 k-points): 33 s on 16 vCPUs (Intel Xeon).", "Its runs, timed or not, include those on the perfect crystal, and the semilocal search for the defect's structures."]}}